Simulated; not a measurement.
{"formula": "CsK2CeBr8", "space_group": "P2/m", "property": "electric field gradients and quadrupole couplings", "method": {"name": "r²SCAN+rVV10", "program": "dft", "known_error": "In our tests on 74 crystals, 83 quadrupole couplings of various elements lay typically 10% from the measured ones, and within 25% four times in five, though small ones can be far off."}, "notes": ["The gradients are for atoms at rest. Vzz is the tensor's principal value of largest size. A coupling is the size of eQVzz/h, for the isotope's tabulated quadrupole moment Q (Stone, IAEA, INDC(NDS)-0833, 2021). A site's number counts its element's sites in the structure's order.", "Spin–orbit coupling is left out, which can move the gradients at and beside Ce. In our tests it moved some heavy elements' by next to nothing, and Bi's in Bi₂Se₃ by over half.", "The remaining notes are on the crystal's structure and ground state.", "r²SCAN leaves the 4f electron of trivalent Ce at the Fermi level, which can make an insulator a metal. A partly filled 4f shell has several states in r²SCAN, and a calculation can end in one that is up to 0.1 eV per atom above the lowest."], "caution": "Some of these results are doubtful; see the notes after them.", "values": {"sites": {"Cs": {"Vzz_1e21_V_per_m2": -1.72, "asymmetry": 0.86, "isotope": "133Cs", "quadrupole_coupling_size_MHz": 0.143, "highest_NQR_line_MHz": 0.028}, "K": {"Vzz_1e21_V_per_m2": 1.01, "asymmetry": 0.94, "isotope": "39K", "quadrupole_coupling_size_MHz": 1.47, "highest_NQR_line_MHz": 0.836}, "Ce": {"Vzz_1e21_V_per_m2": null}, "Br1": {"Vzz_1e21_V_per_m2": 8.62, "asymmetry": 0.47, "Vzz_axis": "towards a neighbouring Ce", "isotope": "79Br", "quadrupole_coupling_size_MHz": 64.3, "highest_NQR_line_MHz": 33.3}, "Br2": {"Vzz_1e21_V_per_m2": 55.8, "asymmetry": 0.01, "Vzz_axis": "along a (towards a neighbouring Br)", "isotope": "79Br", "quadrupole_coupling_size_MHz": 417, "highest_NQR_line_MHz": 208}, "Br3": {"Vzz_1e21_V_per_m2": 7.64, "asymmetry": 0.35, "Vzz_axis": "towards a neighbouring Ce", "isotope": "79Br", "quadrupole_coupling_size_MHz": 57.1, "highest_NQR_line_MHz": 29.1}}}, "structure": {"cell": {"a": 5.916, "b": 7.537, "c": 9.622, "beta": 107.67}, "sites": [["Cs", "1a", 0, 0, 0], ["K", "2n", 0.3428, 0.5, 0.6852], ["Ce", "1g", 0.5, 0, 0.5], ["Br", "2m", 0.3819, 0, 0.76], ["Br", "2n", 0.2464, 0.5, 0.9998], ["Br", "4o", 0.1815, 0.2648, 0.3672]], "relaxed_in": "r²SCAN+rVV10", "starting_structure": "a calculated one from the Alexandria database"}, "ground_state": {"method": "r²SCAN+rVV10", "program": "dft", "energy_above_hull_meV_per_atom": 29, "magnetic_order": "none"}, "notes_on_the_results": {"notes": ["In 10²¹ V/m², Vzz comes out as +5.75 (asymmetry 0.57) at Ce. That isn't given as a value, since the f shell may be partly filled, and this calculation can't be relied on for which of its orbitals are filled.", "At Br2, a coarser mesh of k-points changes the gradient by 7%.", "By Löwdin's projections, Br1's p orbital along the axis of Vzz holds 1.70 electrons, and the two across it 1.83 each on average; Br2's p orbital along the axis of Vzz holds 1.43 electrons, and the two across it 1.94 each on average; Br3's p orbital along the axis of Vzz holds 1.73 electrons, and the two across it 1.84 each on average. These counts move charge from anions to cations, so they compare only between sites with like neighbours, and to about 0.03 electron. In our tests such counts followed large changes of a gradient, but not always those of about 10%.", "At Cs and K, a coarser mesh of k-points may change the gradient by up to a quarter, or by 0.04 × 10²¹ V/m² where it is small.", "Where the asymmetry is near 1, Vzz's sign and axis say little.", "The remaining notes are on the crystal's structure and ground state.", "The crystal's relaxation began in space group P-1 with 12 atoms in the primitive cell, and ended within 0.03 Å of the higher symmetry of space group P2/m.", "In our runs, under 1% of the halogen-rich crystals that began from a measured structure were metals without moments. So the real crystal may distort, split its valences or take moments, and have a gap, though HSE06 seldom opened one in such a metal's own structure."]}, "run_times": {"this_property": ["r²SCAN+rVV10 single point with electric field gradients, 2 runs (12 atoms): 67 s (270 k-points) and 80 s (528 k-points) on 16 vCPUs.", "r²SCAN+rVV10 single point (12 atoms, 270 k-points): 1.9 min on 16 vCPUs (Intel Xeon).", "Together these used 70 vCPU-minutes."]}}